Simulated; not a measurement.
{"formula": "Ir5In6", "space_group": "Immm", "property": "electric field gradients and quadrupole couplings", "method": {"name": "r²SCAN", "program": "dft", "known_error": "These runs use's own PAW data, which differ from the ground state's."}, "notes": ["The gradients are for atoms at rest. Vzz is the tensor's principal value of largest size. A coupling is the size of eQVzz/h, for the isotope's tabulated quadrupole moment Q (Stone, IAEA, INDC(NDS)-0833, 2021). A site's number counts its element's sites in the structure's order.", "Spin–orbit coupling is left out, which can move the gradients at and beside Ir and In. In our tests it moved some heavy elements' by next to nothing, and Bi's in Bi₂Se₃ by over half."], "caution": "Some of these results are doubtful; see the notes after them.", "values": {"sites": {"Ir1": {"Vzz_1e21_V_per_m2": 3.82, "asymmetry": 0.38, "Vzz_axis": "along b", "isotope": "191Ir", "quadrupole_coupling_size_MHz": 75.3, "highest_NQR_line_MHz": 38.5}, "Ir2": {"Vzz_1e21_V_per_m2": -1.64, "asymmetry": 0.65, "Vzz_axis": "along a", "isotope": "191Ir", "quadrupole_coupling_size_MHz": 32.3, "highest_NQR_line_MHz": 17.3}, "Ir3": {"Vzz_1e21_V_per_m2": -0.93, "asymmetry": 0.94, "Vzz_axis": "along a", "isotope": "191Ir", "quadrupole_coupling_size_MHz": 18.4, "highest_NQR_line_MHz": 10.5}, "In1": {"Vzz_1e21_V_per_m2": 10.9, "asymmetry": 0.77, "isotope": "115In", "quadrupole_coupling_size_MHz": 203, "highest_NQR_line_MHz": 32.1}, "In2": {"Vzz_1e21_V_per_m2": 8.92, "asymmetry": 0.2, "isotope": "115In", "quadrupole_coupling_size_MHz": 166, "highest_NQR_line_MHz": 27.7}}}, "structure": {"cell": {"a": 4.578, "b": 6.254, "c": 13.741}, "sites": [["Ir", "2a", 0, 0, 0], ["Ir", "4i", 0, 0, 0.3288], ["Ir", "4j", 0.5, 0, 0.1624], ["In", "4h", 0, 0.236, 0.5], ["In", "8l", 0, 0.2575, 0.1626]], "relaxed_in": "r²SCAN", "starting_structure": "a guess, made by putting other elements into a known structure and scaling its cell"}, "ground_state": {"method": "r²SCAN", "program": "dft", "energy_above_hull_meV_per_atom": 41, "magnetic_order": "none"}, "notes_on_the_results": {"notes": ["At Ir1, a coarser mesh of k-points changes the gradient by 6%.", "At Ir2, a coarser mesh of k-points changes the gradient by 9%.", "At Ir3, a coarser mesh of k-points changes the gradient by 24%.", "By Löwdin's projections in the DFT code, Ir1's d orbitals hold 8.31 electrons, and dxy + dx²−y² − (dxz + dyz)/2 − dz² is −0.08, with z along the axis of Vzz; Ir2's d orbitals hold 8.27 electrons, and dxy + dx²−y² − (dxz + dyz)/2 − dz² is −0.04, with z along the axis of Vzz; Ir3's d orbitals hold 8.24 electrons, and dxy + dx²−y² − (dxz + dyz)/2 − dz² is −0.04, with z along the axis of Vzz. These counts move charge from anions to cations, so they compare only between sites with like neighbours, and to about 0.03 electron. A positive imbalance makes Vzz more positive, but uneven p orbitals, which aren't counted, often outweigh it.", "The gradient at Ir1, Ir2 and Ir3 is less sure than the known error says.", "At In1 and In2, a coarser mesh of k-points may change the gradient by up to a quarter, or by 0.04 × 10²¹ V/m² where it is small.", "Where the asymmetry is near 1, Vzz's sign and axis say little."]}, "run_times": {"this_property": ["r²SCAN single point with electric field gradients (11 atoms, 960 k-points): 80 s on 4 vCPUs (Intel Xeon).", "r²SCAN single point with electric field gradients on a coarser k-mesh as a check (11 atoms, 480 k-points): 46 s on 4 vCPUs (Intel Xeon).", "r²SCAN single point (11 atoms, 480 k-points): 55 s on 4 vCPUs (AMD EPYC).", "Together these used 12 vCPU-minutes."]}}